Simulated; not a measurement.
{"material": "Pnma CaZrO₃(100) on Im-3m Mo(110)", "what": "A dielectric film's permittivity, and the inverse capacitance of its ideal interface, calculated in r²SCAN+rVV10", "check_against_measurements": "The interface capacitance from this method failed its check against measurements, so it is only an ideal, abrupt interface's and shouldn't be taken for a real device's. On six measured capacitors it did worse than guessing, being about 60 m²/F too low for two of amorphous Al₂O₃, for which sapphire stood in, and from 7 too low to 9 too high for the others. The permittivities were far better than guessing, but also missed the bars that were set beforehand: the static one through a few crystals with soft modes, and the electronic one narrowly.", "cell": {"method": "Both lattices are from r²SCAN+rVV10 in VASP, and the electrode is strained to fit the film. This is the pair's smallest fit, whose faces needn't be those that would grow. The learned potential PET-MAD, with D3's dispersion, relaxed 32 placings and chose the endings and how the two lie. r²SCAN+rVV10 in our DFT code then relaxed the stack to 0.01 eV/Å, within any symmetry that it nearly had, and with the electrode's last 3 Å held where that potential left it. The DFT runs have no spin. It wasn't searched for unstable modes, and nothing tests whether the two would react.", "film": {"bulk_lattice_lengths_A": [5.766, 7.999, 5.572], "atoms": 90, "thickness_between_outer_atoms_A": 25.0, "plane_at_the_interface_before_relaxing": "2 O"}, "electrode": {"bulk_lattice_lengths_A": [3.149, 3.149, 3.149], "atoms": 30, "thickness_between_outer_atoms_A": 8.7, "plane_at_the_interface_before_relaxing": "6 Mo", "strain_in_the_plane": "+3.7% and +2.2%"}, "shortest_distance_across": "2.16 Å, from the electrode's Mo to the film's O"}, "definitions": "The permittivity is along the film's normal. For a film of thickness t, 1/C per area is t/(ε ε₀) plus this one interface's inverse capacitance, and a capacitor's other interface adds its own. t counts from where the film would begin if all its atoms had the density of its middle, and each Å by which that plane is moved into the film adds 11.29/ε m²/F. A negative value only means that the film acts thinner than t. The added oxide thickness is the same quantity in Å of SiO₂. The electrode's imperfect screening is included. A small part of that, the Fermi level's rise within its bands, was worked out from its levels outside the program. Here t counts from 1.12 Å above the electrode's highest atom. Our DFT code's own output counts t from the input's dielectric_boundary, midway between the two sides, and lacks that small part, so it prints another value.", "with_relaxed_ions": {"method": "r²SCAN+rVV10, on 5×3 k-points with 0.15 eV of Gaussian smearing. A charged sheet over the film draws in 3×10¹² electrons per cm², and the values come from a straight line through the potential's change in the film. The ions relax in its field, at 0 K, with the film free along its normal and in shear but clamped in its plane. Constant forces cancel those that the first relaxation left.", "program": "Our DFT code (PAW, 500 eV)", "known_error": "The permittivity was a median of 4% from measurements at room temperature, on 39 crystals, but four of the five measured above 30 came out 18 to 110% too high. The inverse capacitance failed its check, and in trials on about 40 stacks a thicker film, a tighter relaxation or an electrode's finer k-mesh moved it by up to 0.8 m²/F, but for one that then fell into another structure.", "errors_from_the_lines_bend_and_any_leak_alone": {"permittivity": 0.1, "inverse_capacitance_m2_per_F": 0.02}, "static_permittivity": 27.9, "inverse_interface_capacitance_m2_per_F": -0.7, "added_oxide_thickness_A": -0.2}, "with_frozen_ions": {"method": "r²SCAN+rVV10, on 5×3 k-points with 0.15 eV of Gaussian smearing. A charged sheet over the film draws in 3×10¹² electrons per cm², and the values come from a straight line through the potential's change in the film. The ions are frozen.", "program": "Our DFT code (PAW, 500 eV)", "known_error": "The permittivity was 5% too high on average, against 36 measured crystals. This inverse capacitance wasn't compared with measurements. A k-mesh twice as fine moved it by up to 0.3 m²/F on ten electrodes. VASP repeated it within 0.5 on five of the six stacks that had a value in both codes.", "errors_from_the_lines_bend_and_any_leak_alone": {"permittivity": 0.008, "inverse_capacitance_m2_per_F": 0.07}, "electronic_permittivity": 4.32, "inverse_interface_capacitance_m2_per_F": -2.5, "added_oxide_thickness_A": -0.9}, "bulk_crystal": {"method": "The dielectric response of the film's bulk crystal in r²SCAN+rVV10, along the film's normal, at 0 K and in a fixed cell", "program": "our DFT code", "known_error": "Against measurements, the electronic value was 5% too high on average (41 crystals). The static one was a median of 5% off (43), but up to 60% too high where a mode is soft, and over three times too high in rutile.", "warnings": ["Some of these results are doubtful; see the notes after them."], "pressure_at_this_lattice_GPa": -0.7, "static_permittivity": 28.4, "electronic_permittivity": 4.32, "notes_on_the_results": {"warnings": ["The static dielectric tensor may be off by 0.2% because a polar mode is soft. Rerun with .accuracy('high') and without any SCF tolerance, then compare the two tensors."]}}, "structure": {"about": "As relaxed above. The first 90 atoms are the film's.", "cell_in_the_plane_A": [[5.572, 0.0], [0.0, 7.999]], "symbols": "O O Ca O Zr Zr O Ca O O O O Ca O Zr Zr O Ca O O O O Ca O Zr Zr O Ca O O O O Ca O Zr Zr O Ca O O O O Ca O Zr Zr O Ca O O O O Ca O Zr Zr O Ca O O O O Ca O Zr Zr O Ca O O O O Ca O Zr Zr O Ca O O O O Ca O Zr Zr O Ca O O Mo Mo Mo Mo Mo Mo Mo Mo Mo Mo Mo Mo Mo Mo Mo Mo Mo Mo Mo Mo Mo Mo Mo Mo Mo Mo Mo Mo Mo Mo", "positions_A": "3.66 3.84 41.12; 3.66 0.12 41.12; 2.87 5.98 40.45; 0.50 1.98 40.63; 5.36 0.08 40.20; 5.36 3.88 40.20; 5.20 5.98 40.17; 2.68 1.98 40.15; 1.65 4.40 39.13; 1.65 7.56 39.13; 4.51 3.55 38.45; 4.51 0.41 38.44; 0.07 5.98 37.72; 2.14 1.98 37.65; 2.70 -0.02 37.42; 2.70 3.98 37.42; 3.35 5.98 37.24; 5.45 1.98 37.01; 1.07 4.45 36.23; 1.07 7.51 36.23; 3.84 3.53 35.66; 3.84 0.43 35.66; 2.66 5.98 34.84; 0.55 1.98 34.74; -0.06 -0.03 34.50; -0.06 3.99 34.50; 4.91 5.98 34.26; 2.81 1.98 34.22; 1.64 4.45 33.36; 1.64 7.51 33.36; 4.43 3.52 32.78; 4.43 0.44 32.77; 0.02 5.98 31.92; 2.13 1.98 31.88; 2.73 -0.02 31.63; 2.73 3.98 31.63; 3.34 5.98 31.39; 5.45 1.98 31.33; 1.05 4.44 30.49; 1.05 7.52 30.48; 3.83 3.52 29.91; 3.83 0.44 29.90; 2.66 5.98 29.05; 0.55 1.98 29.00; -0.05 -0.02 28.75; -0.05 3.98 28.76; 4.92 5.98 28.51; 2.81 1.98 28.46; 1.64 4.44 27.61; 1.63 7.52 27.60; 4.42 3.52 27.03; 4.42 0.44 27.02; 0.02 5.98 26.18; 2.13 1.98 26.12; 2.73 -0.02 25.88; 2.73 3.98 25.88; 3.34 5.98 25.63; 5.44 1.98 25.58; 1.04 4.44 24.74; 1.05 7.52 24.73; 3.83 3.51 24.16; 3.83 0.45 24.14; 2.65 5.97 23.30; 0.56 1.98 23.23; -0.06 -0.02 23.00; -0.06 3.98 23.01; 4.91 5.98 22.77; 2.82 2.00 22.69; 1.62 4.43 21.85; 1.62 7.51 21.84; 4.40 3.52 21.31; 4.42 0.44 21.27; 0.04 5.96 20.40; 2.18 1.97 20.30; 2.74 7.95 20.14; 2.73 4.00 20.11; 3.37 5.97 19.93; 5.45 2.03 19.90; 1.07 4.44 18.96; 1.11 7.44 18.91; 3.83 3.61 18.39; 3.82 0.31 18.36; 2.69 6.01 17.60; 0.47 1.96 17.72; 5.51 -0.03 17.23; 5.51 3.91 17.16; 5.00 5.95 16.93; 2.65 1.98 17.27; 1.73 4.40 16.16; 1.80 7.89 16.09; 4.14 3.11 6.00; 3.21 4.45 8.04; 4.16 3.11 10.22; 3.21 4.45 12.41; 4.22 2.98 14.45; 5.07 5.78 6.00; 4.14 7.11 8.04; 5.06 5.79 10.24; 4.13 7.13 12.42; 4.83 5.77 14.70; 0.42 0.45 6.00; 5.07 1.78 8.04; 0.43 0.43 10.22; 5.06 1.79 12.35; 0.46 0.45 14.47; 1.35 3.11 6.00; 0.42 4.45 8.04; 1.35 3.13 10.23; 0.42 4.47 12.43; 1.28 3.14 14.47; 2.28 5.78 6.00; 1.35 7.11 8.04; 2.28 5.77 10.24; 1.33 7.11 12.44; 2.42 5.65 14.53; 3.21 0.45 6.00; 2.28 1.78 8.04; 3.20 0.44 10.23; 2.28 1.76 12.38; 3.23 0.49 14.53"}, "run_times": ["structure search with the learned potential PET-MAD and D3 (120 atoms): 163 s on 16 vCPUs (AMD EPYC).", "r²SCAN+rVV10 relaxation of the stack in our DFT code (120 atoms): 530 s on 16 vCPUs (AMD EPYC).", "r²SCAN+rVV10 gating of the stack with frozen ions in our DFT code (120 atoms): 887 s on 16 vCPUs (AMD EPYC).", "r²SCAN+rVV10 gating of the stack with relaxed ions in our DFT code (120 atoms): 1,868 s on 32 vCPUs (AMD EPYC).", "r²SCAN+rVV10 dielectric response of the bulk crystal in our DFT code (20 atoms): 109 s on 16 vCPUs (AMD EPYC)."]}